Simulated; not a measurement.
{"title": "A matched pair for the selective deposition of HfO₂: HfCl₄, with BuSH as the inhibitor, on Cu(111) and on InGaZnO₄", "precursor": "HfCl₄ [hafnium tetrachloride]", "inhibitor": "BuSH [butanethiol]", "co-reactant": "H₂O [water]", "series": ["Selective deposition: HfCl₄ [hafnium tetrachloride], after BuSH [butanethiol], on two surfaces. The first is bare Cu(111), and the second is each member in turn"], "method": "Plane-wave PAW DFT, on periodic slabs. Learned potentials quenched any glass and proposed the poses and paths, and r²SCAN+rVV10 refined the lowest, so it gives the structures, bond lengths and charges. The other functionals' energies are single points on those structures, with hybrids only where the slab has a gap. A lower pose or path may exist, and only a few sorts of first reaction were searched. On a layer those were up to three sorts at what is left of the surface, and one attack on the inhibitor.", "known_errors": "Such calculations failed our test of whether they predict a measured selectivity. A kinetic rule, which we fixed beforehand, turned their energies into a call of growth on one surface, on the other, or with no selectivity. It was right for 22 of 50 published cases (44%), where always saying “no selectivity” is right for 25. Of the 25 selective cases it got 6 and had 3 backwards, and it called 9 of the other 25 selective. Where all the functionals agreed it was right for 19 of 38. On 24 further cases it got 11, as does that same guess. This tests the slabs, the energies and that rule together, and says nothing of any one energy's accuracy. The simpler comparisons of rates that are given here weren't tested themselves, and neither they nor the methods' agreement should be read as a forecast of whether or where a film grows. Each surface is one small, ideal patch, which is taken to stay as it is. A rate is that of the most reactive site that was found, however scarce, so a face with few such sites can seem as reactive as one with many. Steps, grain boundaries, dirt, later reactions, the precursor's decomposition in the gas and the growth of nuclei are left out, so a ratio of first steps' rates isn't a film's selectivity. This method's transition states missed our check against measurements: r²SCAN+rVV10 put 18 of 19, mostly of small molecules on silicon and metals, lower against the gas than experiments do, and was off by 0.38 eV on average (76% of their mean size, or 3.7 decades in a rate at 250 °C), and rev-vdW-DF2 by 0.30 eV (59%). A second check judged r²SCAN+rVV10's mean errors by pass marks that we fixed beforehand. Its measurements are mostly of small molecules, and its desorptions mostly of weakly bound ones, near 200 K. The 55 free-energy barriers to desorption from metals were 22% off, mostly too high, which passes, but is no better than guessing one value for all (rev-vdW-DF2 was 30% off, mostly too low, and misses). Without Au and Ag r²SCAN+rVV10's error is 32%, which would miss. The 31 on bare oxides and graphite were 18% off, which passes (rev-vdW-DF2 was 29% off, and misses). The 20 prefactors of desorption were 1.5 decades off, mostly too high, which only just passes, but is no better than guessing one value for all. The 16 free-energy barriers to a first reaction on metals were 26% off, mostly too low, which misses (rev-vdW-DF2 was 26% off, mostly too low, and misses). The 14 free-energy barriers to a layer's decomposition on metals were 51% off, mostly too high, which misses, and is no better than guessing one value for all (rev-vdW-DF2 was 50% off, and misses). The worst was four times too high, in a perfect layer that left its fragments no free site, and 3 more layers gave no value. The 10 chances that a precursor reacts at a collision were 4.2 decades off, too high in 8, which misses, and is no better than guessing one value for all (rev-vdW-DF2 was 4.0 decades off, too high in 8, and misses). About half of those references are our estimates from the dose that saturates a face, whereas the calculation is for its best site. The 12 chances that H₂ or CH₄ reacts at a collision with a metal were 1.6 decades off, too high in 12, which passes (rev-vdW-DF2 was 1.0 decades off, too high in 10, and passes). The 43 full layers' densities were 27% off, which misses. On metals the outcome was right for 42 of 43 molecules that react on heating, and 18 of 27 that leave whole, which misses. Another 5 of its slowest cases hadn't ended. No rate was checked for a precursor of Mo, Ru or Hf, on a native oxide, or for any precursor on a layer. The InGaZnO₄ slab isn't in its lowest form. The values here count from the slab as it was prepared, unless they say otherwise.", "definitions": "Energies are electronic ones, in eV, with no zero-point term. A binding energy, a top and a reaction energy count from the surface and the molecule apart, and are negative where they lie lower. A reaction's top is its highest saddle, or what stands in for one, and its products may lie higher still. Its barrier is that top above the whole molecule's bound state, as it's given. No barrier was searched between that state and the gas or a path's start, so the desorption barrier is taken as the binding's size. A reaction's values are those of the site where its path was followed, and its product may lie lower at another. A table of the fastest reaction's rates takes each method's own fastest at each temperature. But on a layer each reaction's way in from the gas was followed too, and gives the top where it's the harder step. A layer's loss counts from the intact layer, with any co-reactant apart. It's that of one of the better-held molecules, so a weaker one may go sooner, and the last ones later. A method that has no value for it is given r²SCAN+rVV10's in the fates. Those and the uptakes are a freshly dosed layer's, before any co-reactant. A star marks what is bound to the surface, and ·H a molecule or ligand that has taken up a hydrogen.", "rates": {"about": "Rates are by transition-state theory, from each named method's energies on r²SCAN+rVV10's structures, with a value for each temperature. The spread is the range of the methods' logarithms. rev-vdW-DF2 and optB88-vdW are close kin, so their agreement shows little. Gases are ideal, with their translation, rigid rotation, symmetry number and spin. Calculated vibrations are r²SCAN+rVV10's harmonic ones, of the whole molecule and of the surface's light atoms that it engages. A small imaginary one counts as real, and any under 50 cm⁻¹ is raised to that. Vibrations from the clean face are r²SCAN+rVV10's harmonic ones for the same sort of state without the inhibitor, so they leave out any entropy that crowding takes. Estimated vibrations come from a rule of ours, which turns a gas's rigid motions into soft vibrations and is fitted to calculated ones, so their prefactors are only typical ones. On 919 calculated states, most of them outside that fit, it misses the free energy's thermal part by 12% on average (about 13-fold in a rate at 280 °C), and by far more with bulky ligands, so it's shifted to match a like calculated state where there is one. Every site is taken to cover 0.2 nm², to match the calculated one, to ignore its neighbours and to trap each molecule that strikes it while it's empty. Desorption follows from that by detailed balance. “At once” marks a constant over kT/h, about 10¹³ s⁻¹, where this theory fails and no spread is given. A reaction's rate is how fast an unreacted site is converted for good, if that were its only reaction. A product can fall back until its by-product leaves, or until a further step uses it up, which is assumed to take a second. Only the time that a site spends unreacted is counted, so a rate can exceed that step's. A layer's group that leaves as a molecule counts as lost only once it's in the gas. An H atom that splits off an arriving molecule on a metal is assumed not to return. The rate includes the wait for a molecule, so it can't exceed the collisions, and methods that all reach that limit may still differ on the barrier. Tunnelling, other conformers and a weakly bound molecule's free gliding are left out, so the spread isn't the whole error. These are single steps on an ideal face, and not rates of growth.", "celsius": [150, 250, 350], "pressures_Pa": {"precursor": 10, "inhibitor": 100, "co-reactant": 100}}, "surfaces": {"Cu(111)": {"is": "bare Cu(111)", "work_function_eV": {"r²SCAN+rVV10": 4.93}}, "InGaZnO₄": {"is": "amorphous InGaZnO₄ with 6.9 OH per nm²", "note": "This is one patch of 1.2 nm² of one glass, whose sites differ from each other and from other patches'.", "slab's_band_edges_from_the_vacuum_eV": {"r²SCAN+rVV10": {"highest_filled": -5.87, "lowest_empty": -3.96}, "HSE06-D3(BJ)": {"highest_filled": -6.7, "lowest_empty": -3.64}}}}, "precursor_on_the_clean_surfaces": {"Cu(111)": {"cell": "0.88 nm², 64 atoms before the gas, 4×4 k-points and 510 eV", "whole_molecule": {"held_by": "4 bonds between its Hf and the face's Cu and 3 bonds between its Cl and the face's Cu", "shortest_distances_Å": {"its Hf to the face's Cu": 2.51, "its Cl to the face's Cu": 2.43}, "its_most_stretched_bond": "Hf–Cl, by 8%", "bader_charge_of_the_bound_molecule_e": -0.3, "binding_energy_eV": {"r²SCAN+rVV10": -1.24, "rev-vdW-DF2": -0.72, "optB88-vdW": -0.78, "spread": "0.52 eV (42%)"}, "vibrations": "calculated", "desorption": {"log10_prefactor_per_second_at_250_C": 16.5, "log10_rate_constant_per_second": {"r²SCAN+rVV10": [3.0, 5.6, 7.4], "rev-vdW-DF2": [9.2, 10.6, 11.6], "optB88-vdW": [8.5, 10.1, 11.1], "spread": [6.2, 5.0, 4.2]}}}, "fastest_reaction_by_r²SCAN+rVV10_at_250_C": {"equation": "HfCl₄ → HfCl₃* + Cl*", "doubts": ["Some of these results are doubtful; see the notes after them."], "sort": "scission of its Hf–Cl bond", "lengths_at_its_top_Å": {"Hf–Cl, parting": 2.95}, "bader_charge_of_the_gas's_atoms_at_its_end_e": -0.21, "reaction_energy_eV": {"r²SCAN+rVV10": -1.19, "rev-vdW-DF2": -0.71, "optB88-vdW": -0.77, "spread": "0.48 eV (40%)"}, "vibrations": "calculated", "log10_prefactor_per_second_at_250_C": 12.8, "notes_on_the_results": {"doubts": ["By r²SCAN+rVV10 at 250 °C its product mostly falls back, so its rate rests on the assumed further step, and would be higher if that is quicker, as when its parts move apart on the metal or one of them desorbs."]}}}, "InGaZnO₄": {"cell": "1.16 nm², 105 atoms before the gas, 1×1 k-points and 540 eV", "doubts": ["Some of these results are doubtful; see the notes after them."], "whole_molecule": {"held_by": "2 bonds between its Hf and the face's O, 1 bond between its Cl and the face's Ga, 1 bond between its Cl and the face's Zn and 3 hydrogen bonds between its Cl and the face's H", "shortest_distances_Å": {"its Hf to the face's O": 1.91, "its Cl to the face's Ga": 2.29, "its Cl to the face's Zn": 2.53}, "its_most_stretched_bond": "Hf–Cl, by 23%", "bader_charge_of_the_bound_molecule_e": -0.15, "binding_energy_eV": {"r²SCAN+rVV10": -3.34, "rev-vdW-DF2": -2.81, "optB88-vdW": -3.08, "HSE06-D3(BJ)": -3.43, "ωB97M-V": -3.44, "spread": "0.63 eV (19%)"}, "vibrations": "calculated", "desorption": {"log10_prefactor_per_second_at_250_C": 18.7, "log10_rate_constant_per_second": {"r²SCAN+rVV10": [-19.9, -12.5, -7.5], "rev-vdW-DF2": [-13.7, -7.5, -3.3], "optB88-vdW": [-16.9, -10.1, -5.5], "HSE06-D3(BJ)": [-21.0, -13.4, -8.3], "ωB97M-V": [-21.1, -13.5, -8.3], "spread": [7.4, 6.0, 5.0]}}}, "fastest_reaction_by_r²SCAN+rVV10_at_250_C": {"equation": "O–H* + HfCl₄ → O–HfCl₃* + HCl", "doubts": ["Its top is the highest structure on the lowest way through all that DFT's search calculated, and may be no true saddle.", "Some of these results are doubtful; see the notes after them."], "sort": "exchange of its Cl with the face's O–H", "lengths_at_its_top_Å": {"O–H, parting": 1.26, "H–Cl, forming": 1.5, "Hf–O, forming": 1.89}, "reaction_energy_with_the_by_product_in_the_gas_eV": {"r²SCAN+rVV10": -1.7, "rev-vdW-DF2": -1.29, "optB88-vdW": -1.5, "HSE06-D3(BJ)": -1.79, "ωB97M-V": -1.83, "spread": "0.54 eV (32%)"}, "desorption_barrier_of_the_by_product_eV": {"r²SCAN+rVV10": 0.35, "rev-vdW-DF2": 0.32, "HSE06-D3(BJ)": 0.35, "ωB97M-V": 0.25}, "vibrations": "calculated", "log10_prefactor_per_second_at_250_C": 12.9, "notes_on_the_results": {"doubts": ["An approximate top stands in for its transition state, so its rate is rough."]}}, "other_reactions": [{"equation": "HfCl₄ → HfCl₃* + Cl*", "doubts": ["Some of these results are doubtful; see the notes after them."], "r²SCAN+rVV10": {"reaction_energy_eV": -3.26}, "notes_on_the_results": {"doubts": ["Its top has no imaginary vibration among the atoms that were moved, so it's very flat, or needs more of the face to move.", "A path with a saddle 0.15 eV lower was passed over, for its poorer product or its other stages.", "Its reaction energy is that of a lower form of the product, to which no way was calculated."]}}], "notes_on_the_results": {"doubts": ["The face has rearranged under the bound molecule, in that 3 of its Zn–O and 1 of its O–H bonds parted. The binding includes that, and no barrier to it was searched for.", "The bound molecule has a bond far longer than in the gas (Hf–Cl, by 23%), so it's only loosely called whole."]}}}, "inhibitor_on_the_clean_surfaces": {"Cu(111)": {"cell": "0.88 nm², 64 atoms before the gas, 4×4 k-points and 510 eV", "whole_molecule": {"held_by": "1 bond between its S and the face's Cu", "shortest_distances_Å": {"its S to the face's Cu": 2.34}, "bader_charge_of_the_bound_molecule_e": 0.05, "binding_energy_eV": {"r²SCAN+rVV10": -1.14, "rev-vdW-DF2": -0.9, "optB88-vdW": -1.0, "spread": "0.24 eV (21%)"}, "vibrations": "calculated", "desorption": {"log10_prefactor_per_second_at_250_C": 17.3, "log10_rate_constant_per_second": {"r²SCAN+rVV10": [4.6, 7.0, 8.7], "rev-vdW-DF2": [7.4, 9.3, 10.6], "optB88-vdW": [6.3, 8.4, 9.9], "spread": [2.8, 2.3, 1.9]}}}, "fastest_reaction_by_r²SCAN+rVV10_at_250_C": {"equation": "BuSH → SBu* + H*, by S–H scission", "doubts": ["Some of these results are doubtful; see the notes after them."], "sort": "scission of its S–H bond", "lengths_at_its_top_Å": {"S–H, parting": 1.67}, "bader_charge_of_the_gas's_atoms_at_its_end_e": -0.68, "reaction_energy_eV": {"r²SCAN+rVV10": -1.89, "rev-vdW-DF2": -1.42, "optB88-vdW": -1.44, "spread": "0.47 eV (25%)"}, "vibrations": "calculated", "log10_prefactor_per_second_at_250_C": 13.1, "notes_on_the_results": {"doubts": ["Its reaction energy is that of a lower form of the product, to which no way was calculated."]}}, "other_reactions": [{"equation": "BuSH → SH* + C₄H₉*", "doubts": ["Some of these results are doubtful; see the notes after them."], "r²SCAN+rVV10": {"reaction_energy_eV": -1.34}, "notes_on_the_results": {"doubts": ["At 250 °C its product mostly falls back.", "Its reaction energy is that of a lower form of the product, to which no way was calculated."]}}]}, "InGaZnO₄": {"cell": "1.16 nm², 105 atoms before the gas, 1×1 k-points and 540 eV", "whole_molecule": {"held_by": "1 bond between its S and the face's Ga and 1 hydrogen bond between its H and the face's O", "shortest_distances_Å": {"its S to the face's Ga": 2.69, "its H to the face's O": 1.97}, "bader_charge_of_the_bound_molecule_e": 0.09, "binding_energy_eV": {"r²SCAN+rVV10": -1.01, "rev-vdW-DF2": -0.83, "optB88-vdW": -1.04, "HSE06-D3(BJ)": -0.98, "ωB97M-V": -0.94, "spread": "0.21 eV (21%)"}, "vibrations": "calculated", "desorption": {"log10_prefactor_per_second_at_250_C": 18.0, "log10_rate_constant_per_second": {"r²SCAN+rVV10": [7.3, 9.4, 10.7], "rev-vdW-DF2": [9.3, 11.0, 12.1], "optB88-vdW": [6.9, 9.1, 10.5], "HSE06-D3(BJ)": [7.6, 9.6, 11.0], "ωB97M-V": [8.0, 10.0, 11.2], "spread": [2.4, 1.9, 1.6]}}}, "fastest_reaction_by_r²SCAN+rVV10_at_250_C": {"equation": "OH* + BuSH → SBu* + H₂O", "sort": "condensation of its S–H with the face's O–H group", "lengths_at_its_top_Å": {"S–H, parting": 1.7, "H–O, forming": 1.18, "Ga–S, forming": 2.49}, "desorption_barrier_of_the_by_product_eV": {"r²SCAN+rVV10": 0.36, "rev-vdW-DF2": 0.14, "optB88-vdW": 0.14, "HSE06-D3(BJ)": 0.22, "ωB97M-V": 0.28, "spread": "0.22 eV (61%)"}, "vibrations": "calculated", "log10_prefactor_per_second_at_250_C": 12.6}, "other_reactions": [{"equation": "BuSH → SBu* + H*, by S–H scission", "r²SCAN+rVV10": {"reaction_energy_eV": -1.76}, "notes_on_the_results": {"doubts": ["A path with a saddle 0.31 eV lower was passed over, for its poorer product or its other stages."]}}]}}, "inhibitor_layers": {"Cu(111)": {"form": "a layer of C₄H₉S from BuSH, held by S–Cu bonds (BuSH → C₄H₉S* + ½ H₂)", "molecules_in_the_cell": 9, "molecules_per_nm2": 6.1, "height_Å": 7.9, "bonds_to_the_face": {"S–Cu": {"for_each_molecule": 3.0, "mean_Å": 2.31}}, "share_of_the_face_hidden_from_above": 0.97, "widest_opening_from_above_Å": 0.4, "widest_opening_with_one_missing_Å": 2.2, "energy_of_adding_the_first_eV": {"r²SCAN+rVV10": -1.59, "rev-vdW-DF2": -1.2, "optB88-vdW": -1.23, "spread": "0.39 eV (25%)"}, "loss_by_heat": {"equation": "C₄H₉S* → C₄H₉* + S*", "doubts": ["Some of these results are doubtful; see the notes after them."], "reaction_energy_eV": {"r²SCAN+rVV10": 1.39, "rev-vdW-DF2": 1.29, "optB88-vdW": 1.25, "spread": "0.14 eV (10%)"}, "vibrations": "calculated and estimated", "log10_rate_of_crossing_its_top_per_molecule_per_second": {"r²SCAN+rVV10": [-5.1, -1.6, 0.7], "rev-vdW-DF2": [-3.7, -0.5, 1.7], "optB88-vdW": [-3.4, -0.3, 1.9], "spread": [1.7, 1.3, 1.2]}, "notes_on_the_results": {"doubts": ["By r²SCAN+rVV10 at 250 °C its product mostly falls back, so its rate of crossing is an upper limit on its decomposing by this path.", "In C₄H₉S* → C₄H₉* + S* nothing was followed to the gas. Its products lie where the path ended, which may be far above their lowest places. So the molecule may decompose nearly as fast as it crosses that top."]}}, "loss_by_H₂O": {"equation": "C₄H₉S* + H₂O → BuSH + OH*", "doubts": ["Some of these results are doubtful; see the notes after them."], "reaction_energy_with_the_by_product_in_the_gas_eV": {"r²SCAN+rVV10": 1.75, "rev-vdW-DF2": 1.65, "optB88-vdW": 1.76, "spread": "0.11 eV (6%)"}, "the_same_with_the_product_settled_to_a_lower_form_which_the_rates_do_not_use_eV": {"r²SCAN+rVV10": 1.51, "rev-vdW-DF2": 1.42, "optB88-vdW": 1.52, "spread": "0.10 eV (7%)"}, "vibrations": "calculated", "notes_on_the_results": {"doubts": ["A stretch of its way has no located saddle, and a higher one may lie there.", "This is of H₂O's binding. No bound state of the whole molecule was found."]}}}, "InGaZnO₄": {"form": "a layer of C₄H₉S from BuSH, held by S–Ga bonds, in place of some of the face's OH (BuSH + OH* → C₄H₉S* + H₂O)", "molecules_in_the_cell": 6, "molecules_per_nm2": 5.2, "height_Å": 5.5, "bonds_to_the_face": {"S–Ga": {"for_each_molecule": 0.5, "mean_Å": 2.2}, "S–In": {"for_each_molecule": 0.3, "mean_Å": 2.65}, "S–Zn": {"for_each_molecule": 0.7, "mean_Å": 2.26}}, "share_of_the_face_hidden_from_above": 0.97, "widest_opening_from_above_Å": 1.3, "widest_opening_with_one_missing_Å": 1.9, "face's_protons_left_in_the_cell": {"O–H": 2}, "energy_of_adding_the_first_eV": {"r²SCAN+rVV10": -0.8, "rev-vdW-DF2": -0.75, "optB88-vdW": -0.9, "HSE06-D3(BJ)": -0.96, "spread": "0.21 eV (26%)"}, "loss_by_heat": {"equation": "C₄H₉S* + H* → BuSH", "doubts": ["Some of these results are doubtful; see the notes after them."], "note": "In r²SCAN+rVV10 its top is crossed far faster than this, and the rate is set by the escape of what leaves.", "reaction_energy_with_the_by_product_adsorbed_eV": {"r²SCAN+rVV10": 1.08, "rev-vdW-DF2": 0.99, "optB88-vdW": 0.96, "HSE06-D3(BJ)": 1.24, "spread": "0.28 eV (26%)"}, "reaction_energy_with_the_by_product_in_the_gas_eV": {"r²SCAN+rVV10": 2.04, "rev-vdW-DF2": 1.81, "optB88-vdW": 2.02, "HSE06-D3(BJ)": 2.21, "spread": "0.40 eV (20%)"}, "vibrations": "calculated", "log10_rate_per_molecule_per_second": {"r²SCAN+rVV10": [-4.4, -0.1, 2.7], "rev-vdW-DF2": [-1.7, 2.0, 4.4], "optB88-vdW": [-4.2, 0.1, 2.9], "HSE06-D3(BJ)": [-6.4, -1.8, 1.4], "spread": [4.7, 3.8, 3.0]}, "notes_on_the_results": {"doubts": ["The step C₄H₉S* + H* → BuSH uses up a cell's 2 remaining acidic H, so by itself it can take at most 2 of its 6 molecules, and only thins the layer.", "The layer is crowded, in that its weakest molecule gains 0.8 eV less than a lone one in r²SCAN+rVV10. Any one molecule's loss can relieve that, so a fast loss may only thin the layer."]}}}}, "precursor_on_a_full_layer": {"Cu(111)": {"note": "These take the layer as given, though r²SCAN+rVV10 doesn't show it to stay at 350 °C.", "whole_molecule": {"held_by": "no bond or hydrogen bond, going by distances", "shortest_distances_Å": {"its Hf to an inhibitor's H": 2.91}, "height_of_its_Hf_above_the_undisturbed_layer's_highest_heavy_atom_Å": 3.7, "bader_charge_of_the_bound_molecule_e": -0.02, "binding_energy_eV": {"r²SCAN+rVV10": -0.3, "rev-vdW-DF2": -0.29, "optB88-vdW": -0.44, "spread": "0.15 eV (50%)"}, "vibrations": "estimated", "desorption": {"log10_rate_constant_per_second": {"r²SCAN+rVV10": ["at once", "at once", "at once"], "rev-vdW-DF2": ["at once", "at once", "at once"], "optB88-vdW": [12.5, "at once", "at once"]}}}, "fastest_reaction_by_r²SCAN+rVV10_at_250_C": {"equation": "HfCl₄ → HfCl₃* + Cl*", "doubts": ["Its way in between the inhibitors wasn't followed all the way from the gas, and may have a higher point.", "Some of these results are doubtful; see the notes after them."], "sort": "scission of its Hf–Cl bond", "lengths_at_its_top_Å": {"Hf–Cl, parting": 3.44}, "vibrations": "from the clean face and estimated", "log10_prefactor_per_second_at_250_C": 12.7, "notes_on_the_results": {"doubts": ["Its product is a neutral HfC₄H₉SCl₃ with no bond to the face or the layer, which could desorb. That wasn't calculated, so its rate isn't that of anything's staying, and leaves out any escape before that product falls back.", "The search moved inhibitors by up to 2.3 Å across the face, and the energies include that. No barrier to those moves was calculated, so the layer may block more than this shows.", "Other bonds changed too, or an inhibitor was pushed up, and the energies include that."]}}}, "InGaZnO₄": {"note": "These take the layer as given, though r²SCAN+rVV10 doesn't show it to stay at 350 °C.", "cell": "1.16 nm², with 177 atoms in the slab and its layer, 1×1 k-points and a cutoff of 540 eV", "whole_molecule": {"held_by": "bonding of its Hf to an inhibitor's S", "shortest_distances_Å": {"its Hf to an inhibitor's S": 2.59}, "height_of_its_Hf_above_the_undisturbed_layer's_highest_heavy_atom_Å": -2.2, "bader_charge_of_the_bound_molecule_e": -0.16, "binding_energy_eV": {"r²SCAN+rVV10": -0.52, "rev-vdW-DF2": -0.2, "optB88-vdW": -0.51, "HSE06-D3(BJ)": -0.59, "spread": "0.39 eV (75%)"}, "vibrations": "estimated", "desorption": {"log10_rate_constant_per_second": {"r²SCAN+rVV10": [12.2, "at once", "at once"], "rev-vdW-DF2": ["at once", "at once", "at once"], "optB88-vdW": [12.4, "at once", "at once"], "HSE06-D3(BJ)": [11.4, 12.8, "at once"]}}}}}, "precursor_on_a_layer_with_one_molecule_missing": {"Cu(111)": {"note": "These take the layer as given, though r²SCAN+rVV10 doesn't show it to stay at 350 °C.", "not_searched": ["The products of scission of its Hf–Cl bond didn't keep their bonds as DFT relaxed them."], "whole_molecule": {"held_by": "no bond or hydrogen bond, going by distances", "shortest_distances_Å": {"its Hf to an inhibitor's H": 3.04}, "height_of_its_Hf_above_the_undisturbed_layer's_highest_heavy_atom_Å": 1.5, "bader_charge_of_the_bound_molecule_e": 0.01, "binding_energy_eV": {"r²SCAN+rVV10": -0.52, "rev-vdW-DF2": -0.45, "optB88-vdW": -0.69, "spread": "0.24 eV (46%)"}, "vibrations": "estimated", "desorption": {"log10_prefactor_per_second_at_250_C": 16.5, "log10_rate_constant_per_second": {"r²SCAN+rVV10": [11.6, 12.6, "at once"], "rev-vdW-DF2": [12.4, "at once", "at once"], "optB88-vdW": [9.6, 10.9, 11.8], "spread": [2.8, null, null]}}}}, "InGaZnO₄": {"note": "These take the layer as given, though r²SCAN+rVV10 doesn't show it to stay at 350 °C.", "cell": "1.16 nm², with 165 atoms in the slab and its layer, 1×1 k-points and a cutoff of 540 eV", "doubts": ["Some of these results are doubtful; see the notes after them."], "whole_molecule": {"held_by": "bonding of its Hf to the face's O and hydrogen bonding of its Cl to the face's H", "shortest_distances_Å": {"its Cl to the face's H": 2.19, "its Hf to the face's O": 2.05}, "height_of_its_Hf_above_the_undisturbed_layer's_highest_heavy_atom_Å": -2.6, "bader_charge_of_the_bound_molecule_e": -0.12, "binding_energy_eV": {"r²SCAN+rVV10": -0.98, "rev-vdW-DF2": -0.65, "optB88-vdW": -0.96, "HSE06-D3(BJ)": -1.05, "spread": "0.40 eV (41%)"}, "vibrations": "estimated", "desorption": {"log10_prefactor_per_second_at_250_C": 18.9, "log10_rate_constant_per_second": {"r²SCAN+rVV10": [6.7, 9.0, 10.6], "rev-vdW-DF2": [10.6, 12.2, "at once"], "optB88-vdW": [7.0, 9.3, 10.8], "HSE06-D3(BJ)": [5.8, 8.3, 10.0], "spread": [4.8, 3.9, null]}}}, "notes_on_the_results": {"doubts": ["Other bonds changed too, or an inhibitor was pushed up, and the energies include that."]}}}, "comparison": {"about": "These are calculated steps on ideal slabs, and no forecast of whether or where a film grows, even where the methods agree. A rule that we built on such steps called 22 of 50 published cases of selective deposition rightly (44%), where always saying “no selectivity” gets 25. What follows comes from the same states as the rates above. The precursor's uptake is how often an empty site gains it for at least a second. Where the bound molecule stays that long, every collision is assumed to count, less any that a calculated saddle before that state turns back. Otherwise it's the collisions times the chance of its likeliest reaction that leaves its central atom there. It has a range where a product can fall back or carry that atom off, or where the whole molecule, if it ignored its neighbours, would fill most sites but leaves within a second, as the further step that uses that state up takes a second or no time. Where r²SCAN+rVV10 has a by-product leave within that second, its calculated exit is the further step, and gives no range. By our own criterion the inhibitor stays where a lone molecule takes the layer's form within 100 s at 100 Pa, and then can't return to the gas within a second. A form that loses an H to a metal, or an acidic one to a bare metallic nitride's N or a metal's adsorbed O (whose hop to the metal is assumed), stays instead unless it's over 0.2 eV uphill in free energy, with that H adsorbed or gone as H₂ at 0.1 Pa, and always where we lack the H's energy. The layer is then taken to be complete, unless heat removes one of its molecules, or takes one over the top of a scission on a metal (other than a β hydrogen's), within a second, which may only thin it, and the precursor then has no rate. Nor has it where a form that wouldn't last crosses such a top, or loses one of two fragments other than H, sooner than it returns to the gas. Otherwise, where no form stays the surface is taken to be clean, though a few molecules may still break there, and where only another form does, whose layer wasn't calculated, the precursor has no rate. A layer is full by our own cut-off on what a further molecule gains, and a missing molecule's site is as it was before the inhibitor came. Further bonds, cross-links and reactions of a molecule's leftover ligands are left out, and only a few sorts of loss were searched. A form that has given off a by-product is assumed not to return, though on a hydroxylated oxide it might, by taking a neighbouring OH's proton.", "the_inhibitor's_fate": {"Cu(111)": {"r²SCAN+rVV10": ["stays", "stays", "may decompose"], "rev-vdW-DF2": ["stays", "stays", "may decompose"], "optB88-vdW": ["stays", "stays", "thins or decomposes"]}, "InGaZnO₄": {"r²SCAN+rVV10": ["stays", "stays", "is thinned by heat"], "rev-vdW-DF2": ["stays", "is thinned by heat", "is thinned by heat"], "optB88-vdW": ["stays", "is thinned by heat", "is thinned by heat"], "HSE06-D3(BJ)": ["stays", "stays", "is thinned by heat"], "ωB97M-V": ["stays", "stays", "is thinned by heat"]}}, "log10_of_the_precursor's_uptake_on_Cu(111)_over_that_on_InGaZnO₄": {"without the inhibitor": {"r²SCAN+rVV10": ["-3.0 to 0.0", "-5.5 to 0.0", "-7.2 to 0.0"], "rev-vdW-DF2": ["-8.8 to 0.0", "-10.2 to 0.0", "-11.1 to -0.1"], "optB88-vdW": ["-8.1 to 0.0", "-9.6 to 0.0", "-10.6 to 0.0"], "spread": [5.8, 4.7, 3.9]}}, "at_250_C": {"the inhibitor": "By r²SCAN+rVV10, on Cu(111) the inhibitor stays, and on InGaZnO₄ it stays. On Cu(111) heat breaks up a better-held molecule of the layer in very roughly 10^2 s (C₄H₉S* → C₄H₉* + S*, +1.4 eV), though its fragments lie so high, where its path ended, that they would nearly always rejoin. What that leaves can differ from the calculated gap. On InGaZnO₄ heat removes a better-held molecule of the layer in about 10^0 s (C₄H₉S* + H* → BuSH, +2.0 eV), but that uses up the acidic H, and so only thins it. What that leaves can differ from the calculated gap. On InGaZnO₄ no rate is given for the layer's loss by H₂O. By rev-vdW-DF2 and optB88-vdW, on InGaZnO₄ it is thinned by heat.", "without the inhibitor": "By r²SCAN+rVV10, on Cu(111) the precursor is taken up by reacting (HfCl₄ → HfCl₃* + Cl*), at about 10^-1 s⁻¹, or at about 10^4 s⁻¹ if that product, which can fall back, is used up at once. On InGaZnO₄ the precursor binds by 3.3 eV and stays, and is assumed to be taken up at every collision, which is an upper limit, as any barrier on its way in is left out. On InGaZnO₄ its bound state already has a bond far longer than in the gas, and so is partly reacted. On InGaZnO₄ the face has to rearrange to reach its bound state. Its calculated uptake is left undecided between the two by all 3 methods."}}, "run_times": {"about": "Measured hours of all the calculations that this pair draws on, most of which other records share. A card is a GPU.", "programs": ["dft", "dft", "PET-MAD-S 1.6.0", "dft-python", "simple-dftd3 1.7"], "r²SCAN+rVV10": {"core_hours": 1345.33}, "rev-vdW-DF2": {"core_hours": 208.06}, "optB88-vdW": {"core_hours": 200.81}, "HSE06-D3(BJ)": {"core_hours": 131.43}, "ωB97M-V": {"core_hours": 114.86}, "searches, and other runs": {"core_hours": 1139.2, "card_hours": 0.3}}}